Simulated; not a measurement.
{"formula": "SnVSe4", "space_group": "C2/m", "property": "Bader charges", "method": {"name": "r²SCAN+rVV10, with Bader's analysis of the density", "program": "our DFT code", "known_error": "In our tests on over 100 crystals, our DFT code's and VASP's mean charges of an element differed by 0.01 e in the median, and by about 0.3 e at most, in perchlorates, where our DFT code's match a calculation with all the electrons."}, "notes": ["Sites are numbered by element in the order of the structure's list, and are given only where an element's atoms differ by 0.05 e or more.", "A Bader charge is not an oxidation state: in a salt it's usually smaller, and in an alloy it also counts how the atoms share the space.", "Our own script averages the atoms' charges, and gives any maximum of the density on a bond between two like atoms of a non-metal or metalloid to those atoms.", "Electrons between the atoms, as in an electride, count as an atom's unless the density has a maximum there.", "The values leave out spin–orbit coupling.", "The remaining notes are on the crystal's structure and ground state.", "Without a U, r²SCAN+rVV10 can turn an insulating sulfide or selenide with moments into a metal, as r²SCAN did GaV₄S₈ in our tests, though most such metals had no gap in HSE06 either.", "r²SCAN+rVV10 can give a metal moments that are too large, or that the real one lacks, and can choose the wrong order."], "structure": {"cell": {"a": 13.372, "b": 3.604, "c": 6.596, "beta": 118.59}, "sites": [["Sn", "2a", 0, 0, 0], ["V", "2d", 0, 0.5, 0.5], ["Se", "4i", 0.1256, 0, 0.7763], ["Se", "4i", 0.3692, 0, 0.6818]], "relaxed_in": "r²SCAN+rVV10", "starting_structure": "a calculated one from the Alexandria database"}, "values": {"mean_charges_e": {"Sn": 1.31, "V": 1.44, "Se": -0.69}, "charges_of_unlike_sites_e": {"Se1": -0.72, "Se2": -0.66}, "mean_basin_volumes_Å3": {"Sn": 16.6, "V": 10.3, "Se": 28.1}}, "ground_state": {"method": "r²SCAN+rVV10", "program": "our DFT code", "energy_above_hull_meV_per_atom": 77, "magnetic_order": "antiferromagnetic"}, "run_times": {"this_property": ["Our DFT code, r²SCAN+rVV10 single point with Bader charges (12 atoms, 384 k-points, spin-polarised): 97 s on 16 vCPUs (AMD EPYC)."]}}